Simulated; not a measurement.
{"material": "Tl(0001) on Pd₂Si(0001) (Fe₂P structure)", "family": "metal films on silicides and a germanide", "design": {"metal": "Tl(0001)", "substrate": "Pd2Si(0001)"}, "interface": "Tl(0001) on Pd₂Si(0001) (Fe₂P structure)", "metal_structure": "hcp", "model": "A clean film on a clean face, at 0 K. It is strained to a common cell with at least six of its atoms to a layer, and never to a smaller one or a multiple of that, even where the two lattices match, so it usually meets the face at many different sites. The work of adhesion is the work to part them, or twice the metal's surface energy if that is less. The contact angle follows from it by the Young–Dupré equation.", "method": "r²SCAN+rVV10 with PAW at 450 eV, in the DFT code. The learned potential PET-MAD searched for the face's reconstruction and the film's placing, and DFT relaxed the lowest that it found, with the ceramic's lower half held and the film's outer layers rigid. There is no dipole correction. Each material's crystal and surface energy, and an insulator's band edges, were calculated once beforehand, and aren't among this design's timed runs.", "check_against_measurements": {"summary": "No measurement of wetting was found for these crystals, so the values are unchecked. On insulating oxides and halides, the same method's changes were 0.73 J/m² off, against 0.84 for predicting none.", "properties": {}}, "known_limit": "The work to part is the strained film's, while the metal's surface energy is the unstrained one. The contact angle, the cap on the work of adhesion and any interface energy therefore mix the two, and may be biased where the strain changes the film's area by over 5%, as it does in this cell. The size of that bias wasn't calculated.", "caution": "Some of these results are doubtful; see the notes after them.", "work_of_adhesion_J_per_m2": 0.94, "work_to_part_J_per_m2": 1.65, "work_to_part_before_sides_relax_J_per_m2": 1.92, "work_to_part_by_PET_MAD_J_per_m2": 1.43, "contact_angle_degrees": 0, "metal_surface_energy_J_per_m2": 0.47, "ceramic_surface_energy_mean_of_both_faces_J_per_m2": 1.91, "first_layer_above_highest_ceramic_atom_angstrom": 2.05, "first_layer_to_nearest_ceramic_atom": {"Tl–Pd": {"least_angstrom": 2.77, "mean_angstrom": 2.84}, "Tl–Si": {"least_angstrom": 2.94, "mean_angstrom": 3.1}}, "in_the_top_angstrom_of_a_cell_of_the_bare_face": "1 Si and 3 Pd", "area_angstrom2": 144.6, "film_principal_strains": [0.0271, 0.0271], "angle_as_laid_between_film_shortest_in_plane_bond_and_face_shortest_repeat_degrees": 13.9, "k_mesh": [2, 2, 1], "crystals": ["Pd₂Si is indexed in P-62m, with a = 6.460 Å, c = 3.479 Å, as DFT relaxed it. It started from the Crystallography Open Database's entry 9017376, which PET-MAD relaxed first."], "structure_relaxed_by_PET_MAD": {"cell_angstrom": [[-6.46, 11.189, 0.0], [-12.92, 0.0, 0.0], [0.0, 0.0, 30.309]], "elements": ["Pd", "Pd", "Pd", "Pd", "Pd", "Pd", "Pd", "Pd", "Pd", "Pd", "Pd", "Pd", "Si", "Si", "Si", "Si", "Si", "Si", "Si", "Si", "Pd", "Pd", "Pd", "Pd", "Pd", "Pd", "Pd", "Pd", "Pd", "Pd", "Pd", "Pd", "Si", "Si", "Si", "Si", "Pd", "Pd", "Pd", "Pd", "Pd", "Pd", "Pd", "Pd", "Pd", "Pd", "Pd", "Pd", "Si", "Si", "Si", "Si", "Si", "Si", "Si", "Si", "Pd", "Pd", "Pd", "Pd", "Pd", "Pd", "Pd", "Pd", "Pd", "Pd", "Pd", "Pd", "Si", "Si", "Si", "Si", "Pd", "Pd", "Pd", "Pd", "Pd", "Pd", "Pd", "Pd", "Pd", "Pd", "Pd", "Pd", "Si", "Si", "Si", "Si", "Si", "Si", "Si", "Si", "Pd", "Pd", "Pd", "Pd", "Pd", "Pd", "Pd", "Pd", "Pd", "Pd", "Pd", "Pd", "Si", "Si", "Si", "Si", "Tl", "Tl", "Tl", "Tl", "Tl", "Tl", "Tl", "Tl", "Tl", "Tl", "Tl", "Tl", "Tl", "Tl", "Tl", "Tl", "Tl", "Tl", "Tl", "Tl", "Tl", "Tl", "Tl", "Tl", "Tl", "Tl", "Tl", "Tl", "Tl", "Tl", "Tl", "Tl", "Tl", "Tl", "Tl", "Tl", "Tl", "Tl", "Tl", "Tl", "Tl", "Tl", "Tl", "Tl", "Tl", "Tl", "Tl", "Tl", "Tl", "Tl", "Tl", "Tl"], "positions_angstrom": [[-1.777, 0.001, 5.5], [-8.237, 0.001, 5.5], [-5.007, 5.595, 5.5], [-11.467, 5.595, 5.5], [-5.573, 1.537, 5.502], [-12.033, 1.537, 5.502], [-8.803, 7.131, 5.502], [-15.264, 7.131, 5.502], [-2.344, 4.056, 5.5], [-8.804, 4.056, 5.5], [-5.574, 9.65, 5.5], [-12.034, 9.65, 5.5], [-6.461, 3.729, 5.772], [-12.921, 3.729, 5.772], [-9.691, 9.323, 5.772], [-16.151, 9.323, 5.772], [-3.232, 1.864, 5.774], [-9.692, 1.864, 5.774], [-6.462, 7.459, 5.774], [-12.923, 7.459, 5.774], [-10.407, 11.187, 7.216], [-16.867, 11.187, 7.216], [-7.177, 5.592, 7.216], [-13.637, 5.592, 7.216], [-4.488, 3.417, 7.216], [-10.949, 3.417, 7.216], [-7.719, 9.012, 7.216], [-14.179, 9.012, 7.216], [-1.259, 2.177, 7.217], [-7.719, 2.177, 7.217], [-4.489, 7.771, 7.217], [-10.95, 7.771, 7.217], [-6.461, 11.189, 7.144], [-12.922, 11.189, 7.144], [-3.231, 5.594, 7.144], [-9.691, 5.594, 7.144], [-1.71, 0.0, 8.963], [-8.17, 0.0, 8.963], [-4.94, 5.595, 8.963], [-11.4, 5.595, 8.963], [-5.605, 1.481, 8.963], [-12.066, 1.481, 8.963], [-8.835, 7.075, 8.963], [-15.296, 7.075, 8.963], [-2.375, 4.114, 8.963], [-8.835, 4.114, 8.963], [-5.605, 9.709, 8.963], [-12.066, 9.709, 8.963], [-6.46, 3.73, 8.963], [-12.92, 3.73, 8.963], [-9.69, 9.324, 8.963], [-16.151, 9.324, 8.963], [-3.23, 1.865, 8.963], [-9.69, 1.865, 8.963], [-6.46, 7.46, 8.963], [-12.92, 7.46, 8.963], [-3.902, 0.003, 10.705], [-10.35, -0.006, 10.723], [-7.143, 5.601, 10.711], [-13.61, 5.635, 10.734], [-4.495, 3.383, 10.708], [-10.958, 3.381, 10.708], [-7.703, 8.969, 10.728], [-14.215, 8.98, 10.729], [-1.29, 2.201, 10.716], [-7.765, 2.178, 10.73], [-4.488, 7.823, 10.717], [-10.974, 7.799, 10.706], [0.009, -0.02, 10.716], [-6.482, -0.004, 10.717], [-3.209, 5.615, 10.719], [-9.693, 5.593, 10.707], [-8.174, 11.173, 12.458], [-14.641, 11.162, 12.53], [-4.923, 5.596, 12.414], [-11.402, 5.575, 12.45], [-5.602, 1.485, 12.441], [-12.068, 1.468, 12.422], [-8.854, 7.082, 12.45], [-15.31, 7.112, 12.538], [-15.286, 4.115, 12.461], [-8.822, 4.115, 12.45], [-18.485, 9.706, 12.509], [-12.058, 9.72, 12.427], [-6.443, 3.749, 12.563], [-12.909, 3.707, 12.583], [-9.707, 9.324, 12.612], [-16.144, 9.328, 12.732], [-3.225, 1.868, 12.59], [-9.678, 1.865, 12.567], [-6.472, 7.462, 12.54], [-12.917, 7.449, 12.566], [-3.968, 0.016, 14.18], [-10.445, 0.157, 14.258], [-7.159, 5.626, 14.16], [-13.623, 5.552, 14.193], [-4.495, 3.45, 14.168], [-10.926, 3.378, 14.17], [-7.728, 8.995, 14.18], [-13.982, 8.965, 14.264], [-1.227, 2.148, 14.168], [-7.662, 2.218, 14.18], [-4.646, 7.643, 14.254], [-10.986, 7.757, 14.176], [-6.464, 11.161, 14.25], [-12.917, 11.213, 14.253], [-3.217, 5.6, 14.257], [-9.69, 5.585, 14.214], [-16.148, 9.256, 16.113], [-19.135, 8.955, 16.593], [-24.77, 9.51, 16.373], [-27.056, 7.009, 16.568], [-21.6, 11.303, 16.368], [-24.661, 13.121, 16.383], [-15.032, 12.063, 16.527], [-24.598, 16.805, 16.372], [-27.636, 15.276, 16.397], [-18.36, 12.896, 16.388], [-21.995, 7.511, 16.398], [-30.985, 16.275, 16.423], [-21.504, 14.859, 16.35], [-15.659, 7.272, 19.331], [-17.754, 10.05, 19.293], [-21.407, 9.111, 19.308], [-24.866, 8.011, 19.29], [-20.32, 12.467, 19.232], [-23.834, 11.571, 19.227], [-27.177, 10.586, 19.263], [-22.962, 15.069, 19.247], [-26.305, 14.159, 19.307], [-29.732, 13.407, 19.289], [-25.511, 17.712, 19.319], [-28.867, 16.768, 19.217], [-19.524, 15.85, 19.33], [-17.434, 7.894, 22.05], [-19.919, 10.476, 22.05], [-23.398, 9.616, 22.05], [-26.876, 8.755, 22.05], [-22.404, 13.058, 22.05], [-25.882, 12.198, 22.05], [-16.44, 11.337, 22.05], [-24.888, 15.641, 22.05], [-28.367, 14.78, 22.05], [-18.925, 13.919, 22.05], [-20.913, 7.033, 22.05], [-30.852, 17.362, 22.05], [-21.41, 16.502, 22.05], [-15.446, 7.32, 24.809], [-17.931, 9.902, 24.809], [-21.41, 9.042, 24.809], [-24.888, 8.181, 24.809], [-20.416, 12.485, 24.809], [-23.895, 11.624, 24.809], [-27.373, 10.763, 24.809], [-22.901, 15.067, 24.809], [-26.379, 14.206, 24.809], [-29.858, 13.345, 24.809], [-25.385, 17.649, 24.809], [-28.864, 16.788, 24.809], [-19.422, 15.928, 24.809]]}, "structure_relaxed_by_DFT": {"cell_angstrom": [[-6.46, 11.189, 0.0], [-12.92, 0.0, 0.0], [0.0, 0.0, 30.309]], "elements": ["Pd", "Pd", "Pd", "Pd", "Pd", "Pd", "Pd", "Pd", "Pd", "Pd", "Pd", "Pd", "Si", "Si", "Si", "Si", "Si", "Si", "Si", "Si", "Pd", "Pd", "Pd", "Pd", "Pd", "Pd", "Pd", "Pd", "Pd", "Pd", "Pd", "Pd", "Si", "Si", "Si", "Si", "Pd", "Pd", "Pd", "Pd", "Pd", "Pd", "Pd", "Pd", "Pd", "Pd", "Pd", "Pd", "Si", "Si", "Si", "Si", "Si", "Si", "Si", "Si", "Pd", "Pd", "Pd", "Pd", "Pd", "Pd", "Pd", "Pd", "Pd", "Pd", "Pd", "Pd", "Si", "Si", "Si", "Si", "Pd", "Pd", "Pd", "Pd", "Pd", "Pd", "Pd", "Pd", "Pd", "Pd", "Pd", "Pd", "Si", "Si", "Si", "Si", "Si", "Si", "Si", "Si", "Pd", "Pd", "Pd", "Pd", "Pd", "Pd", "Pd", "Pd", "Pd", "Pd", "Pd", "Pd", "Si", "Si", "Si", "Si", "Tl", "Tl", "Tl", "Tl", "Tl", "Tl", "Tl", "Tl", "Tl", "Tl", "Tl", "Tl", "Tl", "Tl", "Tl", "Tl", "Tl", "Tl", "Tl", "Tl", "Tl", "Tl", "Tl", "Tl", "Tl", "Tl", "Tl", "Tl", "Tl", "Tl", "Tl", "Tl", "Tl", "Tl", "Tl", "Tl", "Tl", "Tl", "Tl", "Tl", "Tl", "Tl", "Tl", "Tl", "Tl", "Tl", "Tl", "Tl", "Tl", "Tl", "Tl", "Tl"], "positions_angstrom": [[-1.777, 0.001, 5.5], [-8.237, 0.001, 5.5], [-5.007, 5.595, 5.5], [-11.467, 5.595, 5.5], [-5.573, 1.537, 5.502], [-12.033, 1.537, 5.502], [-8.803, 7.131, 5.502], [-15.264, 7.131, 5.502], [-2.344, 4.056, 5.5], [-8.804, 4.056, 5.5], [-5.574, 9.65, 5.5], [-12.034, 9.65, 5.5], [-6.461, 3.729, 5.772], [-12.921, 3.729, 5.772], [-9.691, 9.323, 5.772], [-16.151, 9.323, 5.772], [-3.232, 1.864, 5.774], [-9.692, 1.864, 5.774], [-6.462, 7.459, 5.774], [-12.923, 7.459, 5.774], [-10.407, 11.187, 7.216], [-16.867, 11.187, 7.216], [-7.177, 5.592, 7.216], [-13.637, 5.592, 7.216], [-4.488, 3.417, 7.216], [-10.949, 3.417, 7.216], [-7.719, 9.012, 7.216], [-14.179, 9.012, 7.216], [-1.259, 2.177, 7.217], [-7.719, 2.177, 7.217], [-4.489, 7.771, 7.217], [-10.95, 7.771, 7.217], [-6.461, 11.189, 7.144], [-12.922, 11.189, 7.144], [-3.231, 5.594, 7.144], [-9.691, 5.594, 7.144], [-1.71, 0.0, 8.963], [-8.17, 0.0, 8.963], [-4.94, 5.595, 8.963], [-11.4, 5.595, 8.963], [-5.605, 1.481, 8.963], [-12.066, 1.481, 8.963], [-8.835, 7.075, 8.963], [-15.296, 7.075, 8.963], [-2.375, 4.114, 8.963], [-8.835, 4.114, 8.963], [-5.605, 9.709, 8.963], [-12.066, 9.709, 8.963], [-6.46, 3.73, 8.963], [-12.92, 3.73, 8.963], [-9.69, 9.324, 8.963], [-16.151, 9.324, 8.963], [-3.23, 1.865, 8.963], [-9.69, 1.865, 8.963], [-6.46, 7.46, 8.963], [-12.92, 7.46, 8.963], [-3.91, 0.004, 10.672], [-10.367, -0.001, 10.701], [-7.148, 5.616, 10.68], [-13.618, 5.646, 10.701], [-4.492, 3.385, 10.67], [-10.958, 3.384, 10.685], [-7.686, 8.968, 10.698], [-14.192, 8.978, 10.714], [-1.277, 2.199, 10.677], [-7.762, 2.177, 10.69], [-4.49, 7.807, 10.697], [-10.993, 7.788, 10.681], [0.013, -0.027, 10.707], [-6.48, -0.002, 10.704], [-3.209, 5.62, 10.708], [-9.701, 5.594, 10.698], [-8.176, 11.174, 12.402], [-14.653, 11.175, 12.497], [-4.933, 5.571, 12.379], [-11.43, 5.573, 12.415], [-5.604, 1.494, 12.394], [-12.086, 1.478, 12.397], [-8.856, 7.101, 12.404], [-15.31, 7.121, 12.528], [-15.291, 4.108, 12.402], [-8.811, 4.105, 12.401], [-18.472, 9.682, 12.498], [-12.037, 9.731, 12.401], [-6.443, 3.738, 12.483], [-12.928, 3.701, 12.497], [-9.703, 9.336, 12.516], [-16.138, 9.332, 12.525], [-3.227, 1.864, 12.459], [-9.689, 1.873, 12.476], [-6.475, 7.446, 12.462], [-12.918, 7.458, 12.5], [-3.967, 0.082, 14.133], [-10.479, 0.208, 14.207], [-7.198, 5.624, 14.098], [-13.669, 5.473, 14.163], [-4.45, 3.43, 14.119], [-10.906, 3.403, 14.102], [-7.756, 9.055, 14.142], [-13.938, 8.993, 14.21], [-1.278, 2.116, 14.121], [-7.614, 2.216, 14.153], [-4.716, 7.544, 14.245], [-10.98, 7.737, 14.117], [-6.47, 11.171, 14.197], [-12.9, 11.225, 14.2], [-3.235, 5.58, 14.209], [-9.689, 5.59, 14.138], [-16.173, 9.251, 15.904], [-19.098, 8.812, 16.473], [-24.645, 9.494, 16.26], [-27.02, 7.108, 16.403], [-21.621, 11.24, 16.312], [-24.683, 13.158, 16.316], [-15.155, 12.055, 16.401], [-24.746, 16.637, 16.263], [-27.787, 15.19, 16.311], [-18.429, 13.069, 16.27], [-21.947, 7.502, 16.303], [-31.012, 16.398, 16.311], [-21.493, 14.836, 16.275], [-15.655, 7.369, 19.067], [-17.864, 10.037, 19.081], [-21.435, 9.105, 19.096], [-24.887, 8.09, 19.092], [-20.362, 12.523, 19.01], [-23.895, 11.594, 19.035], [-27.255, 10.623, 19.038], [-22.989, 15.174, 19.028], [-26.372, 14.152, 19.086], [-29.814, 13.403, 19.079], [-25.52, 17.657, 19.114], [-28.898, 16.772, 18.966], [-19.538, 15.91, 19.098], [-17.434, 7.904, 21.681], [-19.918, 10.486, 21.681], [-23.397, 9.625, 21.681], [-26.876, 8.764, 21.681], [-22.403, 13.068, 21.681], [-25.882, 12.207, 21.681], [-16.44, 11.346, 21.681], [-24.888, 15.65, 21.681], [-28.366, 14.789, 21.681], [-18.924, 13.929, 21.681], [-20.912, 7.043, 21.681], [-30.851, 17.372, 21.681], [-21.409, 16.511, 21.681], [-15.446, 7.33, 24.439], [-17.931, 9.912, 24.439], [-21.409, 9.051, 24.439], [-24.888, 8.19, 24.439], [-20.415, 12.494, 24.439], [-23.894, 11.633, 24.439], [-27.372, 10.773, 24.439], [-22.9, 15.076, 24.439], [-26.379, 14.216, 24.439], [-29.857, 13.355, 24.439], [-25.385, 17.658, 24.439], [-28.863, 16.798, 24.439], [-19.421, 15.937, 24.439]]}, "work_of_adhesion_is_capped": "The calculated work to part is larger than the metal's own work of cohesion, so the work of adhesion is the latter. The work to part is the interface's, and a margin of under about 0.1 J/m² doesn't settle which would break first.", "notes_on_the_results": {"warnings": ["The first layer's atoms have moved sideways against one another by 1.4 Å in rms, so that layer has turned or rearranged under the rest of the film, and the results are for that structure. In PET-MAD this placing takes 1.43 J/m² to part, against a median of 1.43 for all 16.", "Relaxed from where they part, the two sides would give 1.79 J/m². The work to part is less, since a side lies lower when it's relaxed as it was first made."]}, "run_times": ["search of a film's placings with PET-MAD (160 atoms): 163 s on 16 vCPUs (AMD EPYC).", "r²SCAN+rVV10 relaxation of a slab, 5 runs (52 to 160 atoms): 94 to 782 s each on 16 vCPUs (AMD EPYC, Intel Xeon)."]}